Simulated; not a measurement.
{"formula": "Mg4AuZn", "space_group": "I422", "property": "electric field gradients and quadrupole couplings", "method": {"name": "r²SCAN", "program": "dft", "known_error": "These runs use's own PAW data, which differ from the ground state's."}, "notes": ["The gradients are for atoms at rest. Vzz is the tensor's principal value of largest size. A coupling is the size of eQVzz/h, for the isotope's tabulated quadrupole moment Q (Stone, IAEA, INDC(NDS)-0833, 2021).", "Spin–orbit coupling is left out, which can move the gradients at and beside Au. In our tests it moved some heavy elements' by next to nothing, and Bi's in Bi₂Se₃ by over half."], "caution": "Some of these results are doubtful; see the notes after them.", "structure": {"cell": {"a": 6.634, "c": 5.332}, "sites": [["Mg", "8j", 0.1644, 0.6644, 0.25], ["Au", "2a", 0, 0, 0], ["Zn", "2b", 0, 0, 0.5]], "relaxed_in": "r²SCAN", "starting_structure": "a calculated one from the Alexandria database"}, "values": {"sites": {"Mg": {"Vzz_1e21_V_per_m2": 1.31, "asymmetry": 0.87, "isotope": "25Mg", "quadrupole_coupling_size_MHz": 6.3, "highest_NQR_line_MHz": 1.7}, "Au": {"Vzz_1e21_V_per_m2": -10.0, "asymmetry": 0.0, "Vzz_axis": "along c (towards a neighbouring Zn)", "isotope": "197Au", "quadrupole_coupling_size_MHz": 133, "highest_NQR_line_MHz": 66.4}, "Zn": {"Vzz_1e21_V_per_m2": -4.12, "asymmetry": 0.0, "isotope": "67Zn", "quadrupole_coupling_size_MHz": 12.2, "highest_NQR_line_MHz": 3.65}}}, "ground_state": {"method": "r²SCAN", "program": "dft", "energy_above_hull_meV_per_atom": 47, "magnetic_order": "none"}, "notes_on_the_results": {"notes": ["By Löwdin's projections in the DFT code, Au's d orbitals hold 9.81 electrons, and dxy + dx²−y² − (dxz + dyz)/2 − dz² is +0.03, with z along the axis of Vzz. These counts move charge from anions to cations, so they compare only between sites with like neighbours, and to about 0.03 electron. A positive imbalance makes Vzz more positive, but uneven p orbitals, which aren't counted, often outweigh it.", "The gradient at Au is less sure than the known error says. Those of linear gold(I) were 11 to 38% too small, and those of square-planar gold(III) up to 1.9 mm/s off, most of all where the measured one is near zero.", "At Mg and Zn, a coarser mesh of k-points may change the gradient by up to a quarter, or by 0.04 × 10²¹ V/m² where it is small.", "Where the asymmetry is near 1, Vzz's sign and axis say little."]}, "run_times": {"this_property": ["r²SCAN single point with electric field gradients (6 atoms, 16×16×16 k-mesh): 1.7 min on 4 vCPUs (Intel Xeon).", "r²SCAN single point with electric field gradients on a coarser k-mesh as a check (6 atoms, 12×12×12 k-mesh): 23 s on 4 vCPUs (Intel Xeon).", "r²SCAN single point (6 atoms, 768 k-points): 22 s on 4 vCPUs (AMD EPYC).", "Together these used 9.8 vCPU-minutes."]}}